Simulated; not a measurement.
{"material": "amorphous SiO₂/largely crystalline HfO₂ with an oxide layer of 75% Eu and 25% La", "family": "dipole layers between amorphous silica and largely crystalline hafnia", "design": {"dopant": "Eu", "codopant": "La", "share": 25}, "added_cations_1e14_per_cm2": {"Eu": 5.44, "La": 1.81}, "method": "Learned potentials made this structure. NEP89 quenched the two films, and PET-MAD relaxed them, and then, with every mass set to 25 u, melted the middle of the stack at 5000 K, held it at 3200 K for 4.5 ps, cooled it to 1400 K in 9 ps and then to 100 K, and relaxed it. r²SCAN in VASP at 420 eV (PAW, Γ point, dipole correction) then relaxed it for up to 12 steps, towards 0.12 eV/Å. Atoms tagged 0 stayed where the potentials put them, and those tagged 2 moved as one body. A threshold shift is the vacuum step of a blank, which is the same stack with a layer of HfO₂, less this stack's. The learned potential is poor for open 4f shells, so it melted Y in place of Eu, and only the DFT relaxation tells the two apart. There Eu is trivalent, with its 4f electrons held in the core, so their levels are left out of the gap. Our DFT code has no PAW file of Eu, Gd or Yb with 4f in the core, so VASP calculated these cells. The undoped ones are our DFT code's.", "check_against_measurements": "This method missed its check: for six elements, differences between mean shifts were 0.32 V off, where 0.25 was allowed and predicting no change gives 0.44. That supports a large change's direction, and not its size. The other quantities are unchecked. No measured shift was compared for Eu.", "limits": "There is no silicon channel, gate metal or fixed charge, and the layer was put at the interface by hand. The potentials have no explicit long-range electrostatics. PET-MAD's energies favour large dipoles more than r²SCAN's do, so it probably exaggerates differences between layers. The slab's free faces can set its gap. The melt's height is fixed by an assumed volume for each oxide, which the added thickness mostly repeats.", "note": "This is one small glass. Its step scatters from glass to glass by 0.6 to 1.2 V, depending on the layer, so only the mean of many is a prediction. A state's shares are of its weight inside VASP's PAW spheres, and another division would give other shares.", "zero_of_the_shifts": "The blank only adds HfO₂ to HfO₂, which should shift nothing, yet its vacuum step lies 0.26 ± 0.05 V from that of the stack with no layer, for an unknown cause. So the zero of these shifts is unsure by about that much, and those from the blank were mostly more negative than the measured ones.", "threshold_shift_of_all_cells_V": {"mean": -0.453, "standard_error": 0.068, "cells": 128, "mean_from_the_stack_with_no_layer": -0.188}, "r2SCAN": {"vacuum_step_hafnia_less_silica_eV": -1.461, "slab_gap_eV": 3.965, "highest_filled_state_shares": {"Si": 0.0, "O": 0.78, "Hf": 0.0, "Eu": 0.11, "La": 0.11}, "lowest_empty_state_shares": {"Si": 0.0, "O": 0.15, "Hf": 0.84, "Eu": 0.01, "La": 0.0}, "threshold_shift_V": 0.221, "largest_force_left_eV_per_angstrom": 0.164, "dopants": {"Eu": {"effective_coordination_number": 5.25, "oxygen_bond_angstrom": 2.276, "share_of_its_oxygens_on_Si": 0.6, "share_of_its_oxygens_on_Hf": 0.36}, "La": {"effective_coordination_number": 5.06, "oxygen_bond_angstrom": 2.416, "share_of_its_oxygens_on_Si": 0.33, "share_of_its_oxygens_on_Hf": 0.44}}, "Si_O_Si_bridges": 40, "oxygens_on_one_Si": 16, "O_O_bonds": 0}, "structure_from_the_learned_potentials": {"cell_angstrom": [10.5, 10.5, 29.0], "elements": "Si Si O O O O Si Si O Si Si Si O O Si O O O O O Si Si Si O Si Si O O Si Si O Si O O O O O Si Si O O O O O O O O O O O Si O Si O O O Si O O O Si O O O O O O O O Si Si O O O O O Hf Hf Hf O O O Hf O O O O O Hf O Hf O Hf O O O O Hf O O Hf O Hf Hf Hf O O Hf Hf O Hf O O O O O Hf O O O O O Hf Hf Hf O Hf O Hf O O O O O O Hf O O O O O Hf O Hf Eu O La Eu O O O Eu O O La Eu O O O O O Eu Eu O", "tags": "11101110100010000010101010011111000100001110011001001010010111100110010111211111121212222121212112221222111211222212111221212112221111222222112111111111111111111111", "positions_angstrom": [[1.945, 10.282, 12.438], [8.009, 1.14, 8.978], [1.92, 5.669, 9.351], [2.651, 1.291, 7.019], [2.719, 9.331, 13.471], [8.342, 1.885, 12.594], [5.999, 10.118, 13.4], [8.625, 1.405, 5.91], [8.92, 0.983, 17.955], [2.862, 2.906, 6.95], [1.826, 6.92, 8.303], [10.411, 3.842, 5.86], [5.094, 9.476, 14.65], [6.499, 3.457, 7.183], [7.624, 4.631, 7.227], [4.256, 3.054, 6.028], [7.015, 5.874, 6.404], [8.949, 10.359, 5.487], [8.662, 4.152, 18.346], [7.37, 8.236, 5.362], [9.323, 2.168, 11.333], [3.783, 0.12, 7.057], [2.884, 4.434, 9.782], [3.461, 9.398, 6.026], [10.171, 0.882, 16.852], [7.291, 8.768, 8.568], [8.755, 1.414, 7.553], [8.468, 7.097, 14.658], [8.363, 5.587, 15.334], [7.617, 3.875, 9.986], [0.29, 2.225, 11.943], [5.26, 5.151, 11.622], [2.096, 7.242, 5.157], [6.136, 8.044, 7.678], [7.091, 1.838, 5.424], [1.667, 3.75, 13.66], [9.135, 4.276, 6.773], [0.604, 6.722, 5.644], [6.324, 7.329, 6.214], [3.176, 3.6, 8.408], [2.453, 1.372, 12.822], [0.366, 10.124, 12.706], [7.103, 2.412, 9.46], [7.843, 4.937, 8.791], [9.776, 2.42, 5.278], [7.056, 8.076, 10.019], [1.773, 8.284, 9.177], [1.421, 3.504, 6.443], [3.222, 7.095, 7.48], [9.056, 3.626, 10.668], [3.409, 7.758, 6.001], [8.639, 8.682, 7.609], [5.723, 8.078, 10.992], [4.869, 7.239, 5.493], [4.281, 8.204, 10.258], [10.0, 7.893, 5.379], [8.78, 8.806, 5.96], [2.457, 10.076, 10.898], [7.026, 10.352, 8.816], [6.628, 4.304, 11.196], [1.739, 2.822, 12.364], [5.71, 6.693, 11.821], [2.314, 3.505, 10.99], [5.224, 0.85, 6.832], [3.758, 9.966, 8.518], [7.847, 4.364, 14.479], [4.277, 5.049, 10.341], [0.204, 5.249, 5.023], [0.657, 6.54, 7.261], [3.063, 9.146, 9.73], [5.748, 2.313, 6.311], [9.127, 1.022, 10.165], [5.323, 2.71, 15.333], [6.287, 2.488, 20.333], [7.982, 2.472, 23.971], [0.859, 0.823, 18.044], [7.525, 5.898, 18.636], [4.83, 4.269, 19.885], [4.826, 7.725, 19.842], [6.216, 7.722, 18.37], [5.442, 1.094, 13.217], [2.732, 5.977, 23.965], [10.164, 7.7, 19.846], [10.423, 2.475, 23.914], [3.466, 0.777, 18.288], [7.984, 5.971, 23.966], [2.725, 9.476, 23.969], [10.377, 7.728, 21.957], [9.128, 7.724, 23.544], [3.453, 7.701, 18.221], [6.541, 9.472, 22.444], [1.043, 2.422, 20.21], [9.129, 0.721, 23.546], [8.773, 7.562, 18.34], [7.654, 4.219, 22.154], [7.846, 9.169, 16.652], [1.031, 9.543, 20.192], [3.875, 0.723, 23.544], [5.127, 0.722, 21.959], [7.657, 0.72, 22.158], [2.386, 2.551, 18.469], [5.128, 7.721, 21.957], [3.875, 7.725, 23.541], [3.878, 4.224, 23.546], [10.194, 0.739, 19.871], [6.233, 9.46, 20.321], [0.942, 4.195, 18.23], [1.292, 5.977, 22.438], [7.44, 9.411, 18.56], [9.013, 5.927, 20.117], [6.542, 5.971, 22.443], [7.656, 7.724, 22.156], [5.127, 4.223, 21.961], [10.379, 0.723, 21.958], [0.857, 7.804, 18.149], [10.424, 5.976, 23.911], [2.263, 6.017, 18.412], [6.353, 0.726, 18.403], [3.779, 2.516, 20.032], [2.405, 7.728, 22.15], [2.407, 0.727, 22.152], [3.748, 9.473, 19.973], [6.541, 2.469, 22.444], [7.498, 2.494, 18.729], [1.289, 9.477, 22.439], [8.979, 2.399, 20.124], [4.864, 0.715, 19.84], [10.42, 9.477, 23.913], [1.292, 2.476, 22.441], [2.73, 2.476, 23.97], [2.307, 5.913, 16.317], [9.005, 9.56, 19.869], [3.713, 5.996, 20.034], [6.264, 5.926, 20.278], [5.166, 9.472, 23.912], [9.129, 4.221, 23.541], [5.172, 2.472, 23.918], [5.174, 5.976, 23.917], [7.977, 9.473, 23.977], [2.406, 4.226, 22.154], [3.514, 4.316, 18.251], [10.133, 4.213, 19.807], [10.378, 4.222, 21.956], [2.394, 9.464, 18.371], [3.171, 7.958, 15.097], [4.878, 6.755, 15.238], [3.705, 1.045, 15.102], [6.614, 8.023, 15.346], [6.151, 4.125, 18.314], [4.861, 4.453, 12.992], [2.506, 2.658, 16.436], [9.426, 0.462, 13.954], [7.252, 5.921, 16.543], [5.856, 9.282, 12.029], [4.773, 4.686, 16.135], [0.953, 4.061, 15.694], [2.658, 9.571, 16.394], [10.125, 2.056, 15.756], [7.517, 9.899, 13.943], [10.245, 10.032, 15.961], [1.019, 6.02, 20.182], [9.739, 7.923, 16.411], [6.478, 3.016, 13.434], [9.85, 5.558, 16.009]]}, "structure_after_r2SCAN": {"cell_angstrom": [10.5, 10.5, 29.0], "elements": "Si Si O O O O Si Si O Si Si Si O O Si O O O O O Si Si Si O Si Si O O Si Si O Si O O O O O Si Si O O O O O O O O O O O Si O Si O O O Si O O O Si O O O O O O O O Si Si O O O O O Hf Hf Hf O O O Hf O O O O O Hf O Hf O Hf O O O O Hf O O Hf O Hf Hf Hf O O Hf Hf O Hf O O O O O Hf O O O O O Hf Hf Hf O Hf O Hf O O O O O O Hf O O O O O Hf O Hf Eu O La Eu O O O Eu O O La Eu O O O O O Eu Eu O", "tags": "11101110100010000010101010011111000100001110011001001010010111100110010111211111121212222121212112221222111211222212111221212112221111222222112111111111111111111111", "positions_angstrom": [[2.129, 10.209, 12.441], [8.034, 1.121, 8.978], [1.976, 5.681, 9.368], [2.651, 1.291, 7.019], [2.963, 9.242, 13.392], [8.572, 1.826, 12.561], [6.209, 10.157, 13.228], [8.625, 1.405, 5.91], [9.608, 1.113, 17.862], [2.862, 2.906, 6.95], [1.826, 6.92, 8.303], [10.411, 3.842, 5.86], [5.426, 9.587, 14.58], [6.499, 3.457, 7.183], [7.624, 4.631, 7.227], [4.256, 3.054, 6.028], [7.015, 5.874, 6.404], [8.949, 10.359, 5.487], [9.374, 4.384, 18.18], [7.37, 8.236, 5.362], [9.486, 2.112, 11.263], [3.783, 0.12, 7.057], [2.941, 4.434, 9.774], [3.461, 9.398, 6.026], [10.858, 1.089, 16.741], [7.291, 8.768, 8.568], [8.755, 1.414, 7.553], [8.971, 7.34, 14.485], [8.894, 5.815, 15.107], [7.702, 3.867, 9.983], [0.459, 2.116, 11.854], [5.341, 5.152, 11.649], [2.096, 7.242, 5.157], [6.136, 8.044, 7.678], [7.091, 1.838, 5.424], [1.912, 3.718, 13.508], [9.135, 4.276, 6.773], [0.604, 6.722, 5.644], [6.324, 7.329, 6.214], [3.176, 3.6, 8.408], [2.626, 1.305, 12.793], [0.559, 10.022, 12.738], [7.16, 2.406, 9.483], [7.843, 4.937, 8.791], [9.776, 2.42, 5.278], [7.073, 8.047, 9.999], [1.767, 8.29, 9.162], [1.421, 3.504, 6.443], [3.222, 7.095, 7.48], [9.153, 3.586, 10.642], [3.409, 7.758, 6.001], [8.639, 8.682, 7.609], [5.723, 8.063, 10.943], [4.869, 7.239, 5.493], [4.283, 8.134, 10.198], [10.0, 7.893, 5.379], [8.78, 8.806, 5.96], [2.527, 10.058, 10.873], [7.026, 10.352, 8.816], [6.73, 4.353, 11.18], [1.903, 2.722, 12.275], [5.732, 6.708, 11.813], [2.396, 3.412, 10.893], [5.224, 0.85, 6.832], [3.758, 9.966, 8.518], [8.298, 4.588, 14.303], [4.326, 5.007, 10.396], [0.204, 5.249, 5.023], [0.657, 6.54, 7.261], [3.082, 9.117, 9.706], [5.748, 2.313, 6.311], [9.212, 0.985, 10.103], [5.922, 2.712, 15.32], [7.041, 2.721, 20.151], [8.738, 2.71, 23.767], [1.553, 1.11, 17.917], [8.255, 6.109, 18.423], [5.565, 4.506, 19.702], [5.592, 7.965, 19.623], [6.916, 8.057, 18.072], [5.717, 1.169, 13.08], [3.488, 6.215, 23.76], [10.861, 7.927, 19.661], [11.179, 2.713, 23.71], [4.15, 1.0, 18.176], [8.74, 6.209, 23.762], [3.481, 9.714, 23.764], [11.133, 7.966, 21.753], [9.884, 7.962, 23.34], [4.159, 7.918, 18.06], [7.297, 9.71, 22.239], [1.778, 2.646, 20.062], [9.885, 0.959, 23.342], [9.455, 7.811, 18.13], [8.41, 4.457, 21.95], [8.627, 9.535, 16.39], [1.776, 9.793, 20.021], [4.631, 0.962, 23.34], [5.884, 0.96, 21.755], [8.413, 0.958, 21.954], [3.102, 2.778, 18.357], [5.884, 7.96, 21.753], [4.632, 7.963, 23.337], [4.634, 4.462, 23.341], [10.91, 0.965, 19.712], [7.014, 9.69, 20.115], [1.642, 4.416, 18.121], [2.048, 6.215, 22.234], [8.215, 9.69, 18.343], [9.753, 6.168, 19.898], [7.298, 6.209, 22.238], [8.412, 7.962, 21.952], [5.884, 4.461, 21.757], [11.135, 0.962, 21.754], [1.571, 8.021, 18.025], [11.18, 6.214, 23.707], [2.97, 6.238, 18.305], [7.067, 0.969, 18.222], [4.538, 2.75, 19.867], [3.162, 7.966, 21.945], [3.163, 0.965, 21.948], [4.521, 9.689, 19.81], [7.297, 2.708, 22.24], [8.211, 2.721, 18.545], [2.045, 9.715, 22.234], [9.712, 2.628, 19.925], [5.601, 0.944, 19.652], [11.176, 9.715, 23.709], [2.048, 2.714, 22.236], [3.486, 2.714, 23.765], [2.852, 6.118, 16.237], [9.756, 9.759, 19.697], [4.475, 6.246, 19.87], [7.015, 6.203, 20.052], [5.922, 9.71, 23.707], [9.885, 4.459, 23.337], [5.928, 2.71, 23.713], [5.93, 6.214, 23.713], [8.733, 9.711, 23.772], [3.162, 4.464, 21.95], [4.2, 4.55, 18.136], [10.837, 4.43, 19.645], [11.134, 4.46, 21.751], [3.11, 9.674, 18.27], [3.669, 8.035, 15.078], [5.452, 6.824, 15.109], [4.123, 1.179, 15.007], [7.119, 8.239, 15.365], [6.863, 4.331, 18.144], [5.044, 4.455, 13.052], [3.187, 2.91, 16.331], [9.633, 0.409, 13.995], [7.878, 6.115, 16.403], [5.829, 9.324, 11.908], [5.351, 4.769, 15.971], [1.489, 4.23, 15.586], [3.273, 9.819, 16.32], [10.66, 2.302, 15.727], [7.74, 9.855, 13.657], [11.042, 10.269, 15.841], [1.752, 6.251, 20.033], [10.476, 8.11, 16.171], [6.871, 3.102, 13.364], [10.4, 5.773, 15.744]]}, "run_times": ["melt and quench of 2 cells with the learned potential PET-MAD, 64 runs (164 atoms): 1,841 to 7,386 s each on 4 vCPUs (AMD EPYC, Intel Xeon).", "r²SCAN relaxation in VASP, 128 runs (164 atoms): 1,684 to 7,032 s each on 16 vCPUs (AMD EPYC, Intel Xeon).", "HSE06 single point in VASP, 4 runs (164 atoms): 1,469 to 5,395 s each on 16 vCPUs (AMD EPYC, Intel Xeon)."]}